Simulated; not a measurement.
{"formula": "YRh4Al8", "space_group": "I4/mmm", "property": "orbital make-up of the electronic states", "method": {"name": "r²SCAN, with Löwdin's projections of the states", "program": "our DFT code", "known_error": "In our tests on 61 crystals, our DFT code and VASP agreed within 0.05 eV on a centre and 1 point on a share nine times in ten, but another choice of orbitals often changes a share by 10 to 60% of itself, and typically moves a centre by 0.1 eV, or by 0.3 for an early metal's d and 0.7 for a metal's p."}, "notes": ["Our DFT code projects the states on free atoms' orbitals, made orthogonal by Löwdin's method, and our own script averages over energy, so counts and shares are approximate.", "A shell's centre is the mean energy of the middle 80% of its filled states, over all its element's atoms, and its marks are the means around their 10% and 90% points. Its count includes its share of the bonds, so a formally empty shell has one too.", "Energies are from the Fermi level, and states are counted down to −12 eV, or −17 for Y 4d and Al 3p. A shell may have gaps between its marks, so its centre is a mean and needn't be a level. Weight in a distant band can pull a mark far out, and the centre too.", "Densities of states are of both spins, and are converged to about 5%, except beside narrow peaks and in dips. Those at the Fermi level are averaged over about 0.1 eV, so beside a steep edge they take in its tail.", "The rest of the states lies in shells that aren't named, such as most elements' outer s, or in no orbital, as between the atoms. Most metals' empty p shells aren't projected on, so their neighbours' counts and shares take in part of that weight.", "The d shell of Y is wide enough to take in part of the neighbours' states, so its weight in the filled states and at the Fermi level can be too high."], "structure": {"cell": {"a": 8.631, "c": 5.422}, "sites": [["Y", "2a", 0, 0, 0], ["Rh", "8f", 0.25, 0.25, 0.25], ["Al", "8i", 0.3425, 0, 0], ["Al", "8j", 0.2758, 0.5, 0]], "relaxed_in": "r²SCAN", "starting_structure": "a calculated one from the Alexandria database"}, "values": {"filled_shells": {"Y 4d": {"electrons_per_atom": 2.2, "centre_eV": -2.49, "lower_mark_eV": -6.2, "upper_mark_eV": -0.3}, "Rh 4d": {"electrons_per_atom": 8.5, "centre_eV": -2.95, "lower_mark_eV": -5.1, "upper_mark_eV": -1.0}, "Al 3p": {"electrons_per_atom": 2.1, "centre_eV": -3.75, "lower_mark_eV": -7.6, "upper_mark_eV": -0.7}}, "states_at_the_fermi_level_per_eV_per_atom": 0.42, "mean_states_per_eV_per_atom_in_ranges_from_the_fermi_level": {"−1.5 to 0 eV": 0.58, "−0.3 to 0 eV": 0.48, "0 to 0.3 eV": 0.33, "0 to 1.5 eV": 0.3}, "shares_at_the_fermi_level_percent": {"Al 3p": 45, "Rh 4d": 33, "Y 4d": 12, "the rest": 10}, "states_at_the_fermi_level_per_eV_per_atom_of_its_element": {"Y 4d": 0.65, "Rh 4d": 0.45, "Al 3p": 0.31}}, "ground_state": {"method": "r²SCAN", "program": "our DFT code", "energy_above_hull_meV_per_atom": 89, "magnetic_order": "none"}, "notes_on_the_results": {"notes": ["Within 1.5 eV of the Fermi level the density of states, per eV and atom and averaged over about 0.1 eV, is highest (0.82) at −1.20 eV. Within 1.5 eV of the Fermi level it is lowest (0.24) at +0.55 eV."]}, "run_times": {"this_property": ["Our DFT code, r²SCAN single point with density of states (13 atoms, 8×8×8 k-mesh, 14×14×14 k-mesh for the density of states): 20 s on 16 vCPUs (AMD EPYC)."]}}